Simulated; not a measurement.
{"formula": "Nd2Al3Ge4", "space_group": "Cmce", "property": "plasma frequency and Fermi velocity", "method": {"name": "r²SCAN", "program": "Our DFT code and BoltzTraP2 26.3.1", "known_error": "In our tests on 28 metals, its plasma frequencies missed the measured ones by 13% in the median and were mostly too high, most of all in the magnets Fe and FeSn, at 1.7 and 2.6 times the measured."}, "notes": ["BoltzTraP2 interpolated the bands from 662 irreducible k-points. The sums over the Fermi surface are at 300 K, without spin–orbit coupling. The plasma frequency is Drude's, unscreened. All electrons are taken to have one mean free path λ, which isn't calculated. Correlations that make electrons heavier are left out.", "The remaining notes are on the crystal's structure and ground state.", "Nd is calculated as trivalent, with its 4f electrons held in the core, so their moment and levels are left out. Its PAW file is pslibrary's, regenerated with an added f projector that was set by agreement with VASP."], "values": {"plasma_frequency_eV": 3.45, "rms_fermi_velocity_1e5_m_per_s": 6.22, "resistivity_times_mean_free_path_1e-16_ohm_m2": 29.0, "lowest_plasma_frequency_eV": 2.06, "highest_plasma_frequency_eV": 4.8, "resistivity_times_mean_free_path_along_best_axis_1e-16_ohm_m2": 18.6, "resistivity_times_mean_free_path_along_worst_axis_1e-16_ohm_m2": 56.6}, "structure": {"cell": {"a": 6.108, "b": 14.945, "c": 7.948}, "sites": [["Nd", "8f", 0, 0.1141, 0.418], ["Al", "4a", 0, 0, 0], ["Al", "8e", 0.25, 0.2843, 0.25], ["Ge", "8e", 0.25, 0.4527, 0.25], ["Ge", "8f", 0, 0.1872, 0.0535]], "relaxed_in": "r²SCAN", "starting_structure": "a calculated one from the Materials Project"}, "ground_state": {"method": "r²SCAN", "program": "our DFT code", "energy_above_hull_meV_per_atom": 55, "magnetic_order_without_4f_moments": "none"}, "notes_on_the_results": {"notes": ["The plasma frequency is 4.80 eV along a, 2.91 along c and 2.06 along b, with a root mean square of 3.45. On their own k-mesh, these sums have 0.24 states per eV and atom at the Fermi level.", "The resistivity times λ is 18.6 × 10⁻¹⁶ Ω m² along a, 31.4 along c and 56.6 along b, with a harmonic mean of 29.0."]}, "run_times": {"this_property": ["Our DFT code, r²SCAN single point with band energies, 7 runs (18 atoms, 120 k-points): from 15 s (bands at 51 k-points) to 49 s (bands at 662 k-points) on 16 vCPUs (AMD EPYC), summing to 3.3 min.", "BoltzTraP2, band interpolation and Boltzmann transport, 4 runs (18 atoms, 8 bands): from 3 s (120 irreducible k-points) to 5 s (662 irreducible k-points) on 4 vCPUs (AMD EPYC), summing to 16 s.", "Together these used 54 vCPU-minutes."]}}